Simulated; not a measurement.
{"formula": "FeNiPt3", "space_group": "C2/c", "property": "orbital make-up of the electronic states", "method": {"name": "r²SCAN, with Löwdin's projections of the states", "program": "our DFT code", "known_error": "In our tests on 61 crystals, our DFT code and VASP agreed within 0.05 eV on a centre and 1 point on a share nine times in ten, but another choice of orbitals often changes a share by 10 to 60% of itself, and typically moves a centre by 0.1 eV, or by 0.3 for an early metal's d and 0.7 for a metal's p."}, "notes": ["Our DFT code projects the states on free atoms' orbitals, made orthogonal by Löwdin's method, and our own script averages over energy, so counts and shares are approximate.", "A shell's centre is the mean energy of the middle 80% of its filled states, over all its element's atoms, and its marks are the means around their 10% and 90% points. Its count includes its share of the bonds, so a formally empty shell has one too.", "Energies are from the Fermi level, and states are counted down to −12 eV. A shell may have gaps between its marks, so its centre is a mean and needn't be a level. Weight in a distant band can pull a mark far out, and the centre too.", "Densities of states are of both spins, and are converged to about 5%, except beside narrow peaks and in dips. Those at the Fermi level are averaged over about 0.1 eV, so beside a steep edge they take in its tail.", "The rest of the states lies in shells that aren't named, such as most elements' outer s, or in no orbital, as between the atoms. Most metals' empty p shells aren't projected on, so their neighbours' counts and shares take in part of that weight.", "These states are calculated without spin–orbit coupling, which would split Pt 5d.", "The remaining notes are on the crystal's structure and ground state.", "r²SCAN puts the magnetic metals Cr, Fe and Co too low in energy beside many of their compounds, so one that has been made can seem unstable, most of all where that element is among its competing phases.", "r²SCAN can give a metal moments that are too large, or that the real one lacks, and can choose the wrong order."], "structure": {"cell": {"a": 4.592, "b": 13.866, "c": 4.573, "beta": 106.62}, "sites": [["Fe", "4e", 0, 0.152, 0.25], ["Ni", "4e", 0, 0.3502, 0.25], ["Pt", "4e", 0, 0.5551, 0.25], ["Pt", "4e", 0, 0.7477, 0.25], ["Pt", "4e", 0, 0.9422, 0.25]], "relaxed_in": "r²SCAN", "starting_structure": "a calculated one from the Alexandria database"}, "values": {"filled_shells": {"Fe 3d": {"electrons_per_atom": 6.4, "centre_eV": -3.8, "lower_mark_eV": -5.9, "upper_mark_eV": -1.1}, "Ni 3d": {"electrons_per_atom": 8.7, "centre_eV": -2.09, "lower_mark_eV": -4.3, "upper_mark_eV": -0.7}, "Pt 5d": {"electrons_per_atom": 9.0, "centre_eV": -3.68, "lower_mark_eV": -6.1, "upper_mark_eV": -1.1}}, "states_at_the_fermi_level_per_eV_per_atom": 0.8, "mean_states_per_eV_per_atom_in_ranges_from_the_fermi_level": {"−1.5 to 0 eV": 1.17, "−0.3 to 0 eV": 0.78, "0 to 0.3 eV": 0.82, "0 to 1.5 eV": 0.83}, "shares_at_the_fermi_level_percent": {"Pt 5d": 40, "Ni 3d": 32, "Fe 3d": 15, "the rest": 13}, "states_at_the_fermi_level_per_eV_per_atom_of_its_element": {"Fe 3d": 0.62, "Ni 3d": 1.29, "Pt 5d": 0.53}}, "ground_state": {"method": "r²SCAN", "program": "our DFT code", "energy_above_hull_meV_per_atom": 52, "magnetic_order": "ferromagnetic"}, "notes_on_the_results": {"notes": ["Within 1.5 eV of the Fermi level the density of states, per eV and atom and averaged over about 0.1 eV, is highest (1.83) at −1.45 eV. Within 1.5 eV of the Fermi level it is lowest (0.51) at the upper end of that range."]}, "run_times": {"this_property": ["Our DFT code, r²SCAN single point with density of states (10 atoms, 648 k-points, 3,840-point k-mesh for the density of states, spin-polarised): 2.9 min on 16 vCPUs (AMD EPYC)."]}}